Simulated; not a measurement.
{"formula": "La5GaSe8", "space_group": "I-4", "property": "infrared spectrum", "method": {"name": "r²SCAN+rVV10, from the harmonic vibrations at Γ and the Born charges, with the response to a field in r²SCAN", "program": "dft", "known_error": "In our tests of r²SCAN on 200 measured infrared and Raman lines of 41 crystals, half of the frequencies were within 1.6% and nine in ten within 7%, soft ones worst, but no intensity was compared with a measurement."}, "notes": ["By symmetry, the optical modes are 9A, seen in Raman spectra alone; and 10B + 10E, seen in both Raman and infrared spectra.", "Only a few kinds of bond are examined in naming a mode's motion, so it may also stretch others.", "The lines are at their harmonic, transverse frequencies. Stability away from Γ wasn't calculated. Intensities are areas, averaged over directions and for a mole of the formula as it's written. A relative one has the largest as 100, and is null where symmetry forbids the line. Brackets give the direction of the field that is absorbed. Only the main shares of the kinetic energy are given.", "The remaining notes are on the crystal's structure and ground state.", "The gap in r²SCAN+rVV10 is typically 20 to 30% too narrow, by our tests."], "structure": {"cell": {"a": 9.078, "c": 9.039}, "sites": [["La", "2a", 0, 0, 0], ["La", "8g", 0.1309, 0.2482, 0.6206], ["Ga", "2c", 0, 0.5, 0.25], ["Se", "8g", 0.0747, 0.1718, 0.2983], ["Se", "8g", 0.0754, 0.321, 0.9409]], "relaxed_in": "r²SCAN+rVV10", "starting_structure": "a calculated one from the Alexandria database"}, "values": {"infrared_active_lines": 20, "strongest_line_cm-1": 127, "its_intensity_km_per_mol": 1174, "total_intensity_km_per_mol": 4729, "highest_polar_longitudinal_frequency_cm-1": 208, "lines": [{"frequency_cm-1": 45, "symmetry": "B (∥ c)", "relative_intensity": 7, "raman_active": true, "kinetic_energy": "Ga 83%"}, {"frequency_cm-1": 52, "symmetry": "E (⊥ c)", "relative_intensity": 36, "raman_active": true, "kinetic_energy": "Ga 68%, Se 18%"}, {"frequency_cm-1": 72, "symmetry": "A", "relative_intensity": null, "raman_active": true, "kinetic_energy": "La 81%, Se 19%"}, {"frequency_cm-1": 77, "symmetry": "E (⊥ c)", "relative_intensity": 9, "raman_active": true, "kinetic_energy": "Se 71%, La 18%"}, {"frequency_cm-1": 80, "symmetry": "B (∥ c)", "relative_intensity": 0, "raman_active": true, "kinetic_energy": "La 75%, Se 22%"}, {"frequency_cm-1": 82, "symmetry": "A", "relative_intensity": null, "raman_active": true, "kinetic_energy": "La 71%, Se 29%"}, {"frequency_cm-1": 83, "symmetry": "E (⊥ c)", "relative_intensity": 10, "raman_active": true, "kinetic_energy": "La 62%, Se 35%"}, {"frequency_cm-1": 90, "symmetry": "B (∥ c)", "relative_intensity": 3, "raman_active": true, "kinetic_energy": "La 57%, Se 37%"}, {"frequency_cm-1": 101, "symmetry": "E (⊥ c)", "relative_intensity": 1, "raman_active": true, "kinetic_energy": "Se 56%, La 37%"}, {"frequency_cm-1": 105, "symmetry": "A", "relative_intensity": null, "raman_active": true, "kinetic_energy": "Se 61%, La 39%"}, {"frequency_cm-1": 107, "symmetry": "E (⊥ c)", "relative_intensity": 28, "raman_active": true, "kinetic_energy": "Se 62%, La 35%"}, {"frequency_cm-1": 108, "symmetry": "B (∥ c)", "relative_intensity": 1, "raman_active": true, "kinetic_energy": "La 57%, Se 42%"}, {"frequency_cm-1": 113, "symmetry": "A", "relative_intensity": null, "raman_active": true, "kinetic_energy": "Se 83%, La 17%"}, {"frequency_cm-1": 118, "symmetry": "B (∥ c)", "relative_intensity": 41, "raman_active": true, "kinetic_energy": "La 51%, Se 47%"}, {"frequency_cm-1": 121, "symmetry": "A", "relative_intensity": null, "raman_active": true, "kinetic_energy": "Se 71%, La 29%"}, {"frequency_cm-1": 127, "symmetry": "E (⊥ c)", "relative_intensity": 100, "raman_active": true, "kinetic_energy": "Se 55%, La 44%", "motion": "stretches La–Se"}, {"frequency_cm-1": 138, "symmetry": "E (⊥ c)", "relative_intensity": 41, "raman_active": true, "kinetic_energy": "Se 58%, La 42%", "motion": "stretches La–Se"}, {"frequency_cm-1": 138, "symmetry": "B (∥ c)", "relative_intensity": 4, "raman_active": true, "kinetic_energy": "Se 88%"}, {"frequency_cm-1": 145, "symmetry": "E (⊥ c)", "relative_intensity": 22, "raman_active": true, "kinetic_energy": "Se 76%, La 23%", "motion": "stretches La–Se"}, {"frequency_cm-1": 145, "symmetry": "B (∥ c)", "relative_intensity": 7, "raman_active": true, "kinetic_energy": "Se 86%", "motion": "stretches La–Se"}, {"frequency_cm-1": 145, "symmetry": "A", "relative_intensity": null, "raman_active": true, "kinetic_energy": "Se 74%, La 26%", "motion": "stretches La–Se"}, {"frequency_cm-1": 149, "symmetry": "B (∥ c)", "relative_intensity": 68, "raman_active": true, "kinetic_energy": "La 67%, Se 32%", "motion": "stretches La–Se"}, {"frequency_cm-1": 153, "symmetry": "B (∥ c)", "relative_intensity": 1, "raman_active": true, "kinetic_energy": "Se 96%", "motion": "stretches La–Se"}, {"frequency_cm-1": 155, "symmetry": "E (⊥ c)", "relative_intensity": 19, "raman_active": true, "kinetic_energy": "La 70%, Se 29%", "motion": "stretches La–Se"}, {"frequency_cm-1": 157, "symmetry": "A", "relative_intensity": null, "raman_active": true, "kinetic_energy": "Se 65%, La 35%", "motion": "stretches La–Se"}, {"frequency_cm-1": 159, "symmetry": "A", "relative_intensity": null, "raman_active": true, "kinetic_energy": "Se 100%"}, {"frequency_cm-1": 172, "symmetry": "A", "relative_intensity": null, "raman_active": true, "kinetic_energy": "Se 98%", "motion": "stretches La–Se"}, {"frequency_cm-1": 172, "symmetry": "E (⊥ c)", "relative_intensity": 3, "raman_active": true, "kinetic_energy": "Se 96%", "motion": "stretches La–Se"}, {"frequency_cm-1": 174, "symmetry": "B (∥ c)", "relative_intensity": 1, "raman_active": true, "kinetic_energy": "Se 99%"}]}, "ground_state": {"method": "r²SCAN+rVV10", "program": "dft", "energy_above_hull_meV_per_atom": 37, "magnetic_order": "none"}, "notes_on_the_results": {"notes": ["The Born charges, as means over directions and each element's atoms, are 4.20 for La, 2.52 for Ga and −2.94 for Se."]}, "run_times": {"this_property": ["r²SCAN+rVV10 finite-difference Γ-point phonons with their ground state (14 atoms, 45 k-points): 86 s on 16 vCPUs (AMD EPYC).", "r²SCAN DFPT permittivity and Born charges with their ground state (14 atoms, 45 k-points, further k-points of its own for the field's response): 50 s on 16 vCPUs (Intel Xeon).", "Together these used 36 vCPU-minutes."]}}